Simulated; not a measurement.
{"formula": "Y2Cr2O7", "space_group": "I4_1/a", "property": "effective masses", "method": {"name": "r²SCAN+U without spin–orbit coupling or phonons, as the bare bands' conductivity masses, averaged over each edge's carriers at 300 K", "program": "The DFT code and BoltzTraP2 26.3.1"}, "notes": ["A carrier's mass is the harmonic mean over directions.", "The distance to the next band is the least at one k-point, among the states within 0.1 eV of the edge.", "A density-of-states mass is that of one band with both spins which would hold as many carriers.", "The moments are held in their order, which a real crystal may have lost at 300 K. Another order, even of nearly the same energy, can halve or double a heavy mass.", "These masses can depend strongly on the U, and with the same U two codes differed by a quarter in one of our tests. Real carriers in such a crystal may hop as small polarons, which are left out.", "Coordinates of k are in the reciprocal axes of the conventional cell.", "The remaining notes are on the crystal's structure and ground state.", "r²SCAN+U can choose the wrong magnetic order, or give one to a crystal that really has none."], "caution": "Some of these results are doubtful; see the notes after them.", "structure": {"origin_choice": 2, "cell": {"a": 7.036, "c": 9.936}, "sites": [["Y", "8c", 0, 0, 0], ["Cr", "8d", 0, 0, 0.5], ["O", "4a", 0, 0.25, 0.125], ["O", "8e", 0, 0.25, 0.422], ["O", "16f", 0.2021, 0.0471, 0.6306]], "relaxed_in": "r²SCAN+U (U = 1 eV on Cr)", "starting_structure": "a calculated one from the Alexandria database"}, "values": {"electron_mass_mₑ": 3.4, "electron_masses_by_direction_mₑ": {"in the ab plane": 2.9, "along c": 5.2}, "electron_density_of_states_mass_mₑ": 2.0, "effective_density_of_conduction_states_at_300_K_per_cm3": 7.3e+19, "conduction_bottom_at": "Γ", "distance_to_the_next_conduction_band_of_its_spin_eV": 0.16, "distance_to_the_conduction_bottom_of_the_other_spin_eV": 1.67, "hole_mass_mₑ": 3.4, "hole_masses_by_direction_mₑ": {"in the ab plane": 2.7, "along c": 7.0}, "hole_density_of_states_mass_mₑ": 6.5, "effective_density_of_valence_states_at_300_K_per_cm3": 4.1e+20, "valence_top_at": "near k = (0.7, 0.26, 0)", "distance_to_the_next_valence_band_of_its_spin_eV": 0.0, "distance_to_the_valence_top_of_the_other_spin_eV": 0.79}, "ground_state": {"method": "r²SCAN+U", "program": "dft", "energy_above_hull_meV_per_atom": 38, "magnetic_order": "ferromagnetic"}, "notes_on_the_results": {"notes": ["The gap of these bands, 0.44 eV, is well under HSE06's, 1.99, but HSE06 can overstate the gaps of such compounds, so either may be the nearer.", "The real crystal may be a metal, without these band edges.", "The remaining notes are on the crystal's structure and ground state.", "Learned potentials relaxed some other structures of this formula and put them higher, and DFT didn't calculate them, so one may still be lower.", "In our tests on oxides of tetravalent or pentavalent Cr, so narrow a gap in r²SCAN with a U was typically a quarter of HSE06's. So it may be several times too narrow, though the only one that we could set against measurement was too wide."], "on_the_method": {"known_error": "We have no test on magnets or on bands as narrow as its electrons' and holes', whose masses depend strongly on the functional and the U, and whose real carriers often hop as small polarons."}}, "run_times": {"this_property": ["r²SCAN+U single point with band energies, 6 runs (22 atoms, 6×6×6 k-mesh, spin-polarised): from 14 s (bands at 1 k-point) to 60 s (bands at 320 k-points) on 16 vCPUs (AMD EPYC), summing to 4.1 min.", "BoltzTraP2, band interpolation and Boltzmann transport (22 atoms, 10 bands, 503 irreducible k-points): 12 s on 4 vCPUs (AMD EPYC).", "Together these used 67 vCPU-minutes."]}}